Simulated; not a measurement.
{"formula": "K2Ba2NpO6", "space_group": "C2/m", "property": "magnetic ground state among collinear orders", "method": {"name": "r²SCAN+U (U = 1 eV on Np)", "program": "dft", "known_error": "Our tests don't give its error for the magnetic order of a compound of Np or Pu, and it can choose the wrong order, or give one to a crystal that really has none."}, "notes": ["The moments are spins alone, and a site's is that within a sphere whose radius is about 0.4 of its atom's shortest bond.", "A label such as O1 counts that element's sites, in the structure's order.", "The values with spin–orbit coupling rest on a further run, with no atom moved and the spins started along c. All the others leave it out. A small change in an actinide's spin doesn't show that the coupling matters little.", "The moments on neptunium are the spins alone, without the orbital moment, which opposes the spin and is usually as large or larger. The real moments on neptunium, and their order, may be quite different, or they may vanish.", "With spin–orbit coupling a gap in r²SCAN+U is usually too narrow, so it needn't be nearer the real one than the gap without."], "caution": "Some of these results are doubtful; see the notes after them.", "values": {"magnetic_order": "ferromagnetic", "kind_of_order_is_decided_in_this_method": false, "net_moment_μB_per_formula_unit": 1.0, "magnetisation_T": 0.05, "site_moments_μB": {"Np": 1.07, "O1": -0.05, "O2": -0.05}, "with_spin_orbit": {"sizes_of_spin_moments_μB": {"Np": 0.98}, "net_spin_moment_μB_per_formula_unit": 0.95}, "without_it_on_the_same_k_points": {"sizes_of_spin_moments_μB": {"Np": 1.07}, "net_spin_moment_μB_per_formula_unit": 1.0}}, "structure": {"cell": {"a": 6.676, "b": 11.092, "c": 6.564, "beta": 106.15}, "sites": [["K", "4g", 0, 0.1553, 0], ["Ba", "4h", 0, 0.3385, 0.5], ["Np", "2c", 0, 0, 0.5], ["O", "4i", 0.1998, 0, 0.3097], ["O", "8j", 0.1804, 0.1393, 0.6763]], "relaxed_in": "r²SCAN+U (U = 1 eV on Np)", "starting_structure": "a calculated one from the Alexandria database"}, "ground_state": {"method": "r²SCAN+U", "program": "dft", "energy_above_hull_meV_per_atom": 46}, "notes_on_the_results": {"notes": ["The lowest orders that were compared lie within 1 meV per magnetic atom of each other, so in this method the crystal would order only below about 10 K, if at all, unless other pairs of spins couple more strongly.", "The magnetic order is undecided, since the lowest states are too close to rank with confidence. One of them has opposed spins and no net moment, and the values are for another.", "This is the lowest state found from seven collinear starts. With the full k-points, and relaxed only where that promised a gain, the best other state, in which the share of Np–Np pairs that are opposed is none at 6.47 Å and all at 6.56 Å, lies within 0.1 meV per Np of it. The gap depends on the order: in r²SCAN+U and on the same k-points, another state, with opposed spins and no net moment, has a gap that is 0.07 eV wider.", "The electrons with a U may settle in several states, and this is the lowest that a search found in this cell."]}}